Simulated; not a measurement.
{"formula": "CaBi2Sb", "space_group": "P4/mmm", "property": "electric field gradients and quadrupole couplings", "method": {"name": "r²SCAN+rVV10", "program": "dft", "known_error": "In our tests on 74 crystals, 83 quadrupole couplings of various elements lay typically 10% from the measured ones, and within 25% four times in five, though small ones can be far off."}, "notes": ["The gradients are for atoms at rest. Vzz is the tensor's principal value of largest size. A coupling is the size of eQVzz/h, for the isotope's tabulated quadrupole moment Q (Stone, IAEA, INDC(NDS)-0833, 2021, and for Bi arXiv:2503.19488). The gradients are calculated with harder PAW data than usual, which can change the gradients at elements other than Bi by about a tenth.", "Spin–orbit coupling is left out, which can move the gradients at and beside Bi and Sb. In our tests it moved some heavy elements' by next to nothing, and Bi's in Bi₂Se₃ by over half."], "caution": "Some of these results are doubtful; see the notes after them.", "structure": {"cell": {"a": 4.764, "c": 5.15}, "sites": [["Ca", "1a", 0, 0, 0], ["Bi", "2e", 0, 0.5, 0.5], ["Sb", "1c", 0.5, 0.5, 0]], "relaxed_in": "r²SCAN+rVV10", "starting_structure": "a calculated one from the Alexandria database"}, "values": {"sites": {"Ca": {"Vzz_1e21_V_per_m2": 0.68, "asymmetry": 0.0, "isotope": "43Ca", "quadrupole_coupling_size_MHz": 0.666, "highest_NQR_line_MHz": 0.143}, "Bi": {"Vzz_1e21_V_per_m2": 40.9, "asymmetry": 0.22, "Vzz_axis": "at right angles to c", "isotope": "209Bi", "quadrupole_coupling_size_MHz": 418, "highest_NQR_line_MHz": 69.3}, "Sb": {"Vzz_1e21_V_per_m2": 29.4, "asymmetry": 0.0, "isotope": "121Sb", "quadrupole_coupling_size_MHz": 386, "highest_NQR_line_MHz": 116}}}, "ground_state": {"method": "r²SCAN+rVV10", "program": "dft", "energy_above_hull_meV_per_atom": 126, "magnetic_order": "none"}, "notes_on_the_results": {"notes": ["By Löwdin's projections, Bi's p orbital along the axis of Vzz holds 0.94 electrons, and the two across it 1.14 each on average. These counts move charge from anions to cations, so they compare only between sites with like neighbours, and to about 0.03 electron. In our tests an imbalance of under 0.2 electron followed the gradient poorly.", "At Ca and Sb, a coarser mesh of k-points may change the gradient by up to a quarter, or by 0.04 × 10²¹ V/m² where it is small."]}, "run_times": {"this_property": ["r²SCAN+rVV10 single point with electric field gradients, 2 runs (4 atoms, 800 eV cutoff): 14 s (3,168 k-points) and 30 s (8,624 k-points) on 16 vCPUs (AMD EPYC).", "r²SCAN+rVV10 single point (4 atoms, 1,764 k-points): 26 s on 4 vCPUs (Intel Xeon).", "Together these used 13 vCPU-minutes."]}}